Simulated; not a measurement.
{"formula": "RbLi6OsO6", "space_group": "R-3m", "property": "band gap", "method": {"name": "HSE06, without phonons or spin–orbit coupling", "program": "dft", "known_error": "In our one test on a magnet of a 4d or 5d metal HSE06's gap was about 2 eV wider than the measured one, and in 44 magnetic insulators of 3d metals it missed by 0.7 eV on average."}, "notes": ["Whether the gap is direct is judged in the zone of the magnetic cell, which is twice as large as the crystal's primitive cell and folds its bands.", "Excitations within a partly filled d shell can absorb light far below this gap.", "Spin–orbit coupling, which is left out, may change this gap.", "The remaining notes are on the crystal's structure and ground state.", "The magnetic orders were compared without spin–orbit coupling, which is strong on Os, and can change which is lowest.", "r²SCAN can choose the wrong magnetic order, or give one to a crystal that really has none."], "structure": {"cell": {"a": 8.208, "c": 7.168}, "sites": [["Rb", "3a", 0, 0, 0], ["Li", "18g", 0.3401, 0, 0.5], ["Os", "3b", 0, 0, 0.5], ["O", "18h", 0.1175, 0.8825, 0.6534]], "relaxed_in": "r²SCAN", "starting_structure": "a calculated one, made by putting other elements into a structure from the Materials Project or the Crystallography Open Database and relaxing it with the learned potential PET-OMat"}, "values": {"band_gap_eV": 3.23, "gap_type": "direct", "least_direct_gap_eV": 3.23, "band_gap_with_spin_orbit_eV": null}, "ground_state": {"method": "r²SCAN", "program": "dft", "energy_above_hull_meV_per_atom": 0, "band_gap_eV": 1.91, "band_gap_with_spin_orbit_eV": 1.58, "magnetic_order": "antiferromagnetic"}, "notes_on_the_results": {"notes": ["HSE06 with spin–orbit coupling isn't set up here for magnets. The change that the coupling makes in r²SCAN would leave a gap of 2.89 eV, but what it does to this partly filled shell there needn't hold in HSE06."]}, "run_times": {"this_property": ["HSE06 single point with band energies (28 atoms, 3×3×3 k-mesh, bands at 4 k-points, spin-polarised): 47 s on 16 vCPUs (Intel Xeon)."]}}